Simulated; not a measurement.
{"step": "O–H → H on another O, sought towards the channel's middle, in a cell of charge +1", "site": "one of the stack's own O atoms", "place": "3.3 Å into the amorphous HfO₂ from interface 2, amorphous InGaZnO₄ over amorphous HfO₂", "stack": "amorphous HfO₂ on amorphous InGaZnO₄", "series": ["a proton's hop in amorphous HfO₂, towards the channel's middle, in a stack of amorphous HfO₂ on amorphous InGaZnO₄, by its depth at interface 2, amorphous InGaZnO₄ over amorphous HfO₂"], "model": "The clean cell has 260 atoms and is 11.0 × 11.0 Å in the plane. It repeats 14 Å of amorphous InGaZnO₄ and 12 Å of amorphous HfO₂, with no vacuum. The periodic stack has 14 Å of amorphous InGaZnO₄ and 12 Å of amorphous HfO₂, with two abrupt interfaces and no hydrogen. Both glasses were melted and quenched together, with walls to keep their cations from mixing, on the learned potential NEP89, and then annealed on the learned potential PET-MAD, while a restraint kept the layers from polarising along the normal. This one was chosen from 8 that r²SCAN relaxed, by their energies, gaps, built-in fields and odd coordinations. r²SCAN aged it by keeping whichever of 280 local disturbances lowered it, and relaxed its atoms and its period at a fixed area. It is one model of many possible local structures.", "method": "Plane-wave PAW DFT in our DFT code, with waves that fade out about a cutoff of 510 eV and end at 561, the one k-point (¼, ¼, ¼) and 0.01 eV of Gaussian smearing. A model of springs sketched routes for this step, with its possible partners and the sides from which they meet. A learned potential followed those, and proposed 4 routes. The meta-GGA r²SCAN took a single point at each one's top, and relaxed the ends of each, with all atoms free in a fixed lattice. It ran a climbing-image nudged elastic band of five inner images on 2 of them, and the one with about the lowest top is given, with a preference for the named bonds and for low ends. The screened hybrid HSE06 then relaxed that route's ends and band again. The values in the double range-separated hybrid HISS are single points on HSE06's structures. A charge's periodic images are removed by this study's own solution of Komsa and Pasquarello's model for layered dielectrics. A band edge is the bulk's in the same functional, lined up by the potential in its layer. Every functional's start, top and end were solved with a search for lower electronic states. This is one step at one site of one model, and another mechanism can be lower. The energies have no vibrations, tunnelling or temperature.", "known_errors": "Against 10 measured activation energies of H₂'s reaction with dangling bonds and of the H's loss, with zero-point terms, HSE06 was 0.35 eV off on average (16% of their size). That missed our marks, but beat predicting no change between like cases. The others' mean misses were: HISS 0.36 eV (17%), r²SCAN 0.39 eV (18%). At the Si and Ge of a channel, its barriers counted from H₂ in the gas were on average 0.33 eV too low (21%), and its energies to free an H atom 0.48 eV too high (18%). Some of the measured barriers count from H₂ dissolved in the oxide, which could move that first error by 0.1 eV (6%) either way. Those are all in Si, SiGe, SiC or SiO₂, and no other material's, passivant's or step's energy was checked. In 162 cases drawn at random, a wider search from another seed found a top over 0.1 eV lower in r²SCAN for 11, by up to 1.05 eV (65% of its barrier). In 124 cases, VASP's r²SCAN barrier on the same structures differed by 0.01 eV on average (0.9%).", "notes": ["In r²SCAN another route's start, with the reactants placed otherwise, lies 0.11 eV under this one's, so the barrier from there is that much higher.", "In r²SCAN another route's end, with the products placed otherwise, lies 0.10 eV under this one's, so the barrier from there is that much higher."], "conventions": "The reaction energy is the end's less the start's. Each is this route's own local minimum, with the reactants or the products side by side, and their lowest form can lie well under it. Atoms keep their numbers in the clean stack, but for added ones and the site's own H, which follow those, and z runs across the layers. Each near atom is given in one periodic image, so a bond may cross the cell's edge. An IAO charge is an atom's charge in our DFT code's intrinsic atomic orbitals. This thin cell's gap is wider than the bulk's, so it can hold a carrier on atoms that it would leave in a thick layer.", "bonds_in_HSE06": {"broken": ["Hf141–H261", "O208–H261"], "formed": ["O189–H261"]}, "barrier_eV": {"HSE06": 0.09, "HISS": 0.12, "r²SCAN": 0.09}, "reverse_barrier_eV": {"HSE06": 0.19, "HISS": 0.25, "r²SCAN": 0.18}, "reaction_energy_eV": {"HSE06": -0.1, "HISS": -0.13, "r²SCAN": -0.09}, "agreement_of_the_functionals": {"spread_of_the_barrier": "0.03 eV, or 33% of HSE06's barrier", "all_give_the_reaction_energy_one_sign": true}, "paths": {"HSE06": {"distance_along_it_angstrom": [0.0, 0.2, 0.43, 0.67, 0.94, 1.23, 1.47], "uncorrected_energy_eV": [0.0, 0.02, 0.09, 0.01, -0.06, -0.08, -0.09], "lengths_angstrom": {"Hf141–H261": [2.25, 2.23, 2.2, 2.25, 2.36, 2.51, 2.65], "O189–H261": [1.54, 1.45, 1.19, 1.03, 0.98, 0.97, 0.97], "O208–H261": [1.01, 1.03, 1.2, 1.47, 1.69, 1.91, 2.09]}}, "r²SCAN": {"distance_along_it_angstrom": [0.0, 0.28, 0.54, 0.76, 1.05, 1.29, 1.54], "uncorrected_energy_eV": [0.0, 0.01, 0.09, 0.01, -0.06, -0.08, -0.08], "lengths_angstrom": {"Hf141–H261": [2.25, 2.23, 2.21, 2.26, 2.37, 2.5, 2.63], "O189–H261": [1.56, 1.48, 1.2, 1.03, 0.99, 0.97, 0.97], "O208–H261": [1.01, 1.03, 1.21, 1.47, 1.72, 1.89, 2.06]}}}, "hydrogen's_vibrations_in_r²SCAN": {"moving_atoms_with_all_others_held": ["H261"], "harmonic_modes_per_cm": {"start": [920, 1301, 2687], "top": ["648i", 1286, 1578], "end": [710, 917, 3462]}, "zero_point_energy_to_add_eV": {"barrier": {"H": -0.127, "D": -0.09}, "reverse_barrier": {"H": -0.138, "D": -0.098}, "reaction_energy": {"H": 0.011, "D": 0.008}}}, "electrons_in_HSE06": {"gap of amorphous InGaZnO₄, eV": 2.62, "start": {"iao_charges": {"H261": 0.35, "O189": -0.81, "O208": -0.8}}, "top": {"iao_charges": {"H261": 0.34, "O189": -0.79, "O208": -0.83}}, "end": {"iao_charges": {"H261": 0.36, "O189": -0.74, "O208": -0.86}}}, "ends_in_HSE06": {"start": [{"atom": "H261", "bonds_angstrom": {"O208": 1.008, "Hf141": 2.245}, "bond_angles_degrees": [88.2]}, {"atom": "O189", "bonds_angstrom": {"Hf142": 2.126, "Hf155": 2.133, "Hf141": 2.187}, "bond_angles_degrees": [104.9, 110.0, 139.6]}, {"atom": "O208", "bonds_angstrom": {"H261": 1.008, "Hf175": 2.243, "Hf169": 2.357, "Hf176": 2.684}, "bond_angles_degrees": [86.6, 89.0, 101.8, 110.4, 120.0, 143.2]}], "end": [{"atom": "H261", "bonds_angstrom": {"O189": 0.97}}, {"atom": "O189", "bonds_angstrom": {"H261": 0.97, "Hf155": 2.217, "Hf142": 2.234, "Hf141": 2.321}, "bond_angles_degrees": [98.4, 99.0, 101.2, 104.9, 109.7, 138.9]}, {"atom": "O208", "bonds_angstrom": {"Hf141": 2.242, "Hf176": 2.258, "Hf175": 2.271, "Hf169": 2.414}, "bond_angles_degrees": [91.3, 95.3, 104.3, 105.2, 126.3, 138.3]}]}, "near_atoms_in_HSE06_angstrom": {"start": {"H261": [-0.2, -0.11, -0.18], "O189": [1.14, 0.33, 0.45], "O208": [-0.9, -0.79, -0.45], "Hf141": [1.28, -1.8, -0.04], "Hf175": [-1.98, 0.92, -1.42], "Hf169": [-1.53, -0.98, 1.81], "O244": [-2.18, 0.89, 0.95], "O135": [1.88, -0.64, -1.72], "O199": [-0.09, 1.49, -2.17], "Hf142": [1.87, 1.34, -1.27], "O186": [0.01, 0.01, 2.84], "O94": [-0.19, -2.53, 1.25], "Hf155": [1.25, 1.61, 2.16], "O256": [0.07, 2.89, 0.96], "O126": [0.42, -3.19, -1.36], "O131": [-1.79, -0.85, -2.96], "O67": [2.48, -2.06, 1.6], "O106": [2.45, 2.65, 0.37], "Hf176": [-1.4, -2.79, -2.16], "O86": [-3.06, -2.06, 0.99], "O192": [3.24, 0.79, 2.21]}, "top, those over 0.1 Å from the start": {"H261": [0.0, 0.0, 0.0], "O189": [1.05, 0.38, 0.43]}, "end, those over 0.1 Å from the start": {"H261": [0.03, 0.52, 0.34], "O189": [0.99, 0.4, 0.46], "O208": [-0.9, -1.09, -0.6], "Hf141": [1.16, -1.84, -0.12], "Hf175": [-1.88, 0.78, -1.44], "Hf169": [-1.49, -1.06, 1.74], "O244": [-1.91, 0.8, 0.81], "Hf155": [1.24, 1.69, 2.25], "O126": [0.45, -3.3, -1.37], "O67": [2.41, -1.98, 1.53], "Hf176": [-1.38, -2.73, -2.07]}}, "other_routes_in_r²SCAN": ["Its top lies 0.14 eV over the given one's."], "run_times": ["r²SCAN relaxation in our DFT code (260 atoms): 120 s on 16 vCPUs (AMD EPYC).", "r²SCAN single point with a search for lower states in our DFT code, 4 runs (260 to 261 atoms): 162 to 305 s each on 32 vCPUs (AMD EPYC, Intel Xeon).", "sketches of the reaction's routes from a model of springs: 6 s on 2 vCPUs (AMD EPYC).", "searches for saddles and their ends with a learned potential, and not DFT (261 atoms): 20 s on one shared H100.", "r²SCAN single point in our DFT code, 4 runs (261 atoms): 59 to 71 s each on 16 vCPUs (AMD EPYC).", "r²SCAN relaxation of a reaction's end in our DFT code, 8 runs (261 atoms): 125 to 261 s each on 16 vCPUs (AMD EPYC, Intel Xeon).", "r²SCAN elastic band in our DFT code, 2 runs (261 atoms): 462 to 581 s each on 32 vCPUs (AMD EPYC).", "HSE06 relaxation in our DFT code (260 atoms): 395 s on 32 vCPUs (AMD EPYC).", "HSE06 single point with a search for lower states in our DFT code, 2 runs (260 to 261 atoms): 65 to 70 s each on one H100.", "HSE06 relaxation of a reaction's end in our DFT code (261 atoms): 26 s on one H100.", "HSE06 relaxation of a reaction's end in our DFT code (261 atoms): 25 s on one H200.", "HSE06 elastic band in our DFT code (261 atoms): 113 s on one H200.", "HSE06 single point with a search for lower states in our DFT code, 2 runs (261 atoms): 61 to 69 s each on one H200.", "HISS single point with a search for lower states in our DFT code (261 atoms): 95 s on one H100.", "HISS single point with a search for lower states in our DFT code, 3 runs (260 to 261 atoms): 78 to 98 s each on one H200.", "r²SCAN displacements of hydrogen in our DFT code, 3 runs (261 atoms): 224 to 273 s each on 16 vCPUs (AMD EPYC)."]}